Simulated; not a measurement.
{"formula": "CoMn4O8", "space_group": "R-3m", "property": "magnetic ordering temperature, exchange couplings and magnons", "method": {"name": "r²SCAN linear response, with a classical Monte Carlo", "program": "The DFT code and UppASD 6.0.2"}, "notes": ["These values belong to the calculated collinear order, which may well not be the real one, and another order would have others.", "The spins are turned slightly, with all the electrons free to relax, and the energy is mapped on E = −Σ J e·e over pairs of unit vectors, so a positive J favours parallel spins.", "The response leaves out the U with which the crystal was relaxed.", "The model leaves out anisotropy, which can hold a collinear order against a small gain.", "The Curie–Weiss temperature is much rougher than an ordering temperature, and can have the wrong sign where couplings compete.", "A coupling's neighbours are the number of such pairs that an atom of its first site has, on average.", "An element's sites are numbered as they come in the structure.", "The remaining notes are on the crystal's structure and ground state.", "In our tests on oxides, the gap in r²SCAN with a U missed measured ones by 0.5 eV on average, and was about as often too wide as too narrow.", "r²SCAN+U can choose the wrong magnetic order, or give one to a crystal that really has none."], "caution": "Some of these results are doubtful; see the notes after them.", "values": {"curie_temperature_K": null, "mean_field_temperature_K": null, "curie_weiss_temperature_K": -209, "model_keeps_the_order": false, "magnon_bandwidth_meV": null, "mean_spins_with_what_they_induce_μB": {"Co": 2.9, "Mn1": 4.84, "Mn2": 3.02}, "chief_couplings": [{"pair": "Co–Mn2", "distance_Å": 2.9, "neighbours": 6, "spins": "opposed", "J_meV": -0.22}, {"pair": "Co–Mn2", "distance_Å": 5.02, "neighbours": 6, "spins": "opposed", "J_meV": -1.5}, {"pair": "Mn2–Mn2", "distance_Å": 2.9, "neighbours": 4, "spins": "parallel", "J_meV": 8.0}, {"pair": "Mn2–Mn2", "distance_Å": 5.8, "neighbours": 4, "spins": "parallel", "J_meV": -1.7}, {"pair": "Mn2–Mn2", "distance_Å": 5.8, "neighbours": 2, "spins": "parallel", "J_meV": 0.0}, {"pair": "Mn1–Mn2", "distance_Å": 3.08, "neighbours": 6, "spins": "parallel", "J_meV": -9.2}, {"pair": "Mn1–Mn2", "distance_Å": 5.13, "neighbours": 12, "spins": "parallel", "J_meV": 0.3}, {"pair": "Co–Mn1", "distance_Å": 4.23, "neighbours": 6, "spins": "opposed", "J_meV": -12.5}, {"pair": "Co–Co", "distance_Å": 5.8, "neighbours": 6, "spins": "parallel", "J_meV": -0.9}]}, "structure": {"cell": {"a": 5.802, "c": 15.534}, "sites": [["Co", "3a", 0, 0, 0], ["Mn", "3b", 0, 0, 0.5], ["Mn", "9e", 0.5, 0, 0], ["O", "6c", 0, 0, 0.2708], ["O", "18h", 0.1535, 0.8465, 0.6013]], "relaxed_in": "r²SCAN+U (U = 2.3 eV on Co and 1.7 eV on Mn)", "starting_structure": "a calculated one from the Alexandria database"}, "ground_state": {"method": "r²SCAN+U", "program": "dft", "energy_above_hull_meV_per_atom": 66, "magnetic_order": "ferrimagnetic"}, "notes_on_the_results": {"notes": ["In this calculation it is an insulator.", "All of one atom's couplings add up to: Co +80.4, Mn1 +22.4, Mn2 +10.0 meV. In such a sum each counts as positive where it favours this order. The model fades them out between 7 and 14 Å, and each sum is of the faded ones, though the chief couplings are given whole. In the model, parallel spins lie 34 meV per spin above this order, with the structure held.", "Cooled in UppASD, the model ends in another collinear order, 16 meV per spin below this order. That gain is 55.2% of the cooled state's energy. In that state the Mn1–Mn2 pairs at 3.08 Å that are parallel in this order have a mean cosine of −1.00, and the Co–Mn2 pairs at 5.02 Å that are opposed in this order have a mean cosine of +1.00.", "In a classical Monte Carlo (UppASD) the cooled state orders at 203 K, against 300 K in mean field. Since that state isn't the collinear order that was calculated, neither of its temperatures is given as a value. Couplings from small turns may not hold so far from the calculated order, so they suggest only that turning some spins would lower it. In a ferrimagnet the Curie–Weiss temperature describes only the susceptibility far above the transition, and says little about the transition itself.", "The response is on a k-mesh of 216 points, with a smearing of 0.05 eV.", "With the same couplings, quantum spins that all had one S would have mean-field and Curie–Weiss temperatures (S + 1)/S times as large as these classical ones. But the model's moments differ in size, and if the real spins do too, no such factor holds.", "For Cr, Mn, Fe and Ni, r²SCAN's couplings are usually too strong (judging by Alaei et al., arXiv:2504.15764). Classical spins order too low, which partly hides that in the temperature."]}, "run_times": {"this_property": ["r²SCAN single point (13 atoms, 100 k-points, spin-polarised, light settings): 27 s on 4 vCPUs (Intel Xeon).", "r²SCAN single point with exchange couplings (13 atoms, 6×6×6 k-mesh, spin-polarised): 2.5 min on 16 vCPUs (Intel Xeon).", "UppASD, classical Heisenberg Monte Carlo temperature scan with the model's ground state (5 spins and 965 couplings per cell, supercells of some thousands of spins): 2.9 min on 2 vCPUs (AMD EPYC).", "Together these used 47 vCPU-minutes."]}}